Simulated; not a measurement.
{"formula": "CaZnO2", "space_group": "Pna2_1", "property": "orbital make-up of the electronic states", "method": {"name": "r²SCAN, with Löwdin's projections of the states", "program": "our DFT code", "known_error": "In our tests on 61 crystals, our DFT code and VASP agreed within 0.05 eV on a centre and 1 point on a share nine times in ten, but another choice of orbitals often changes a share by 10 to 60% of itself, and typically moves a centre by 0.1 eV, or by 0.3 for an early metal's d and 0.7 for a metal's p."}, "notes": ["Our DFT code projects the states on free atoms' orbitals, made orthogonal by Löwdin's method, and our own script averages over energy, so counts and shares are approximate.", "A shell's centre is the mean energy of the middle 80% of its filled states, over all its element's atoms, and its marks are the means around their 10% and 90% points. Its count includes its share of the bonds, so a formally empty shell has one too.", "What a shell has below the lowest energy that is counted, as in the 2s bands of N, O and F, is left out, so its count can be short.", "In our tests against measurement (in arXiv:1505.05245 and arXiv:2007.11150), r²SCAN put the d states of Zn and Cd 1.6 to 3.2 eV too high.", "Energies are from the valence-band top, and states are counted down to −12 eV, or −17 for Zn 3d. A shell may have gaps between its marks, so its centre is a mean and needn't be a level. Weight in a distant band can pull a mark far out, and the centre too.", "The shares of the highest filled and the lowest empty state are means over any states that are degenerate with them. Those within 0.3 eV can differ, since a flatter band nearby can outweigh that state.", "The empty d shell of Ca is projected on for the shares, and not for the counts.", "The d shell of Ca is wide enough to take in part of the neighbours' states, so its weight in the filled states can be too high.", "The remaining notes are on the crystal's structure and ground state.", "The gap in r²SCAN is typically 20 to 30% too narrow, by our tests."], "caution": "Some of these results are doubtful; see the notes after them.", "values": {"filled_shells": {"Zn 3d": {"electrons_per_atom": 10.0, "centre_eV": -4.23, "lower_mark_eV": -4.9, "upper_mark_eV": -1.8}, "O 2p": {"electrons_per_atom": 5.4, "centre_eV": -1.77, "lower_mark_eV": -4.5, "upper_mark_eV": -0.3}}, "shares_within_0.3_eV_of_the_valence_band_top_percent": {"O 2p": 78, "Zn 3d": 17, "Ca 3d": 3, "the rest": 3}, "shares_within_0.3_eV_of_the_conduction_band_bottom_percent": {"O 2p": 7, "Ca 3d": 1, "the rest": 92}, "shares_of_the_highest_filled_state_percent": {"O 2p": 81, "Zn 3d": 14, "Ca 3d": 3, "the rest": 2}, "shares_of_the_lowest_empty_state_percent": {"O 2p": 4, "the rest": 95}}, "structure": {"cell": {"a": 6.136, "b": 7.158, "c": 5.151}, "sites": [["Ca", "4a", 0.1047, 0.1218, 0], ["Zn", "4a", 0.0729, 0.6293, 0.019], ["O", "4a", 0.047, 0.6073, 0.4016], ["O", "4a", 0.1031, 0.1405, 0.4508]], "relaxed_in": "r²SCAN", "starting_structure": "a calculated one from the Alexandria database"}, "ground_state": {"method": "r²SCAN", "program": "our DFT code", "energy_above_hull_meV_per_atom": 91, "magnetic_order": "none"}, "notes_on_the_results": {"notes": ["The rest of the states lies in shells that aren't named, such as most elements' outer s, or in no orbital, as between the atoms. At the conduction-band bottom it is so large that the named shells are a poor description. Most metals' empty p shells aren't projected on, so their neighbours' counts and shares take in part of that weight.", "The remaining notes are on the crystal's structure and ground state.", "Another structure of this formula, one built by analogy with a form of SrZnO₂, in space group Pnma, lies 57 meV per atom below the crystal."]}, "run_times": {"this_property": ["Our DFT code, r²SCAN single point with density of states, 2 runs (16 atoms, 80 k-points, 792-point k-mesh for the density of states): 31 to 52 s each on 16 vCPUs.", "Of these, the runs added for the analysis of the shells (methods run: r²SCAN) used 8.3 vCPU-minutes.", "Of these, the runs added for the analysis of the band edges (methods run: r²SCAN) used 14 vCPU-minutes.", "A calculation may also rest on runs that weren't added for it."]}}